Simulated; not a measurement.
{"formula": "Ba2Au4Zn3Al", "space_group": "P-4m2", "property": "relaxed structure and formation energy", "method": {"name": "r²SCAN", "program": "our DFT code", "known_error": "On alloys and other crystals with few anions or none in our tests, it missed measured formation enthalpies by 0.05 eV per atom and volumes by 1.5% on average. Its competing phases and elements may have used any of our builds. Put on one zero, their energies agreed within 0.13 meV per atom in nine of ten, but about one magnetic run in fifty ended in another state."}, "notes": ["A learned potential took the relaxation's first steps, and DFT finished it. No distortion of lower symmetry was looked for, except any that an order of spins or orbitals brings, so the crystal may be unstable against one.", "The values with spin–orbit coupling rest on a further run, with no atom moved. All the others leave it out. In our tests on six compounds, our DFT code and VASP differed by 0.01 eV per atom on average in the coupling's effect on the formation energy.", "The hull is built from a list of measured and predicted phases of these elements, in the same method. Most of those were relaxed by a learned potential and then loosely by DFT, which in a few left the potential's cell as it was.", "In our tests the cohesive energies of 22 transition metals missed by 0.4 eV per atom on average, and a compound carries its elements' errors in proportion.", "The states at the Fermi level are averaged over about 0.1 eV.", "A label such as Au1 counts that element's sites, in the structure's order.", "The formation energy is relative to bcc Ba, fcc Au, hcp Zn and fcc Al.", "Our list of phases has no other structure of this formula, so none was compared."], "structure": {"cell": {"a": 4.709, "c": 10.231}, "sites": [["Ba", "2g", 0, 0.5, 0.2419], ["Au", "1a", 0, 0, 0], ["Au", "1b", 0.5, 0.5, 0], ["Au", "2g", 0, 0.5, 0.6181], ["Zn", "1c", 0.5, 0.5, 0.5], ["Zn", "2g", 0, 0.5, 0.8783], ["Al", "1d", 0, 0, 0.5]], "relaxed_in": "r²SCAN", "before_relaxation": {"source": "a calculated one from the Alexandria database", "space_group": "P-4m2", "cell": {"a": 4.763, "c": 10.352}, "sites": [["Ba", "2g", 0, 0.5, 0.2429], ["Au", "1a", 0, 0, 0], ["Au", "1b", 0.5, 0.5, 0], ["Au", "2g", 0, 0.5, 0.6164], ["Zn", "1c", 0.5, 0.5, 0.5], ["Zn", "2g", 0, 0.5, 0.8765], ["Al", "1d", 0, 0, 0.5]]}}, "values": {"formation_energy_eV_per_atom": -0.564, "energy_above_hull_meV_per_atom": 28, "cohesive_energy_eV_per_atom": 3.14, "band_gap_eV": 0.0, "states_at_fermi_level_per_eV_per_atom": 0.44, "unenhanced_sommerfeld_coefficient_mJ_per_K2_per_mol_of_atoms": 1.05, "density_g_per_cm3": 9.41, "volume_Å3_per_atom": 22.69, "magnetic_order": "none", "formation_energy_with_spin_orbit_eV_per_atom": -0.575, "band_gap_with_spin_orbit_eV": 0.0, "states_at_fermi_level_with_spin_orbit_per_eV_per_atom": 0.44, "dimensions_of_bonding": 3, "is_polar": false, "nearest_neighbours_Å": {"Au–Al": 2.65, "Au–Zn": 2.65, "Ba–Au": 3.42}, "neighbours": {"Ba": "8 Au (4 at 3.42 and 4 at 3.62 Å), 7 Zn (2 at 3.54, 4 at 3.55 and 1 at 3.72 Å) and 2 Al at 3.54 Å", "Au1 and Au2": "4 Zn at 2.66 Å, 4 Au at 3.33 Å and 4 Ba at 3.42 Å", "Au3": "3 Zn (2 at 2.65 and 1 at 2.66 Å), 2 Al at 2.65 Å and 4 Ba at 3.62 Å", "Zn1": "4 Au at 2.65 Å, 4 Al at 3.33 Å and 4 Ba at 3.54 Å", "Zn2": "5 Au at 2.66 Å and 5 Ba (4 at 3.55 and 1 at 3.72 Å)", "Al": "4 Au at 2.65 Å, 4 Zn at 3.33 Å and 4 Ba at 3.54 Å"}, "lowest_mixture_of_other_formulas": [{"formula": "BaAu2Zn3", "space_group": "Cmcm", "share_of_atoms": 0.39, "formation_energy_eV_per_atom": -0.493, "structure_is_from": "our own calculations"}, {"formula": "BaAu3Al2", "space_group": "Pnma", "share_of_atoms": 0.3, "formation_energy_eV_per_atom": -0.714, "structure_is_by_analogy": true}, {"formula": "Ba2Au3Zn", "space_group": "Fmmm", "share_of_atoms": 0.24, "formation_energy_eV_per_atom": -0.712, "structure_is_from": "OQMD"}, {"formula": "BaZn13", "space_group": "Fm-3c", "share_of_atoms": 0.07, "formation_energy_eV_per_atom": -0.216, "structure_is_from": "the Materials Project"}], "energy_above_that_mixture_meV_per_atom": 28}, "notes_on_the_results": {"notes": ["No lower state came from starting with parallel spins."]}, "run_times": {"relaxation_and_ground_state": ["The learned potential PET-MAD, first guess at the structure, which DFT may not use (10 atoms): 19 s on 4 vCPUs (Intel Xeon).", "Our DFT code, r²SCAN single point, 5 runs (10 atoms): from 11 s (144 k-points, light settings) to 26 s (384 k-points) on 4 vCPUs (AMD EPYC), summing to 99 s.", "Our DFT code, r²SCAN relaxation, 2 runs (10 atoms): 11 s (192 k-points, 4 steps) and 18 s (384 k-points, 5 steps) on 16 vCPUs (AMD EPYC).", "Our DFT code, r²SCAN single point with band energies (10 atoms, 196 k-points, bands at 121 k-points): 18 s on 16 vCPUs (AMD EPYC).", "Our DFT code, r²SCAN single point with density of states (10 atoms, 72 k-points, 576-point k-mesh for the density of states): 26 s on 4 vCPUs (AMD EPYC).", "Our DFT code, r²SCAN+SOC single point with density of states (10 atoms, 72 k-points, 576-point k-mesh for the density of states): 25 s on 16 vCPUs (AMD EPYC).", "Together these used 29 vCPU-minutes."]}}